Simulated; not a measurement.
{"formula": "La6AuSe5", "space_group": "C2/m", "property": "relaxed structure and formation energy", "method": {"name": "r²SCAN+rVV10", "program": "dft", "known_error": "On compounds with a large volume per atom in our tests, it missed measured formation enthalpies by 0.06 eV per atom and volumes by 1.7% on average. Its competing phases and elements may have used any of our builds. Put on one zero, their energies agreed within 0.13 meV per atom in nine of ten, but about one magnetic run in fifty ended in another state."}, "notes": ["A learned potential took the relaxation's first steps, and DFT finished it. No distortion of lower symmetry was looked for, except any that an order of spins or orbitals brings, so the crystal may be unstable against one.", "The values with spin–orbit coupling rest on a further run, with no atom moved. All the others leave it out.", "The hull is built from a list of measured and predicted phases of these elements, in the same method. Most of those were relaxed by a learned potential and then loosely by DFT, which in a few left the potential's cell as it was.", "In our tests the cohesive energies of 22 transition metals missed by 0.4 eV per atom on average, and a compound carries its elements' errors in proportion.", "The states at the Fermi level are averaged over about 0.1 eV.", "A label such as La1 counts that element's sites, in the structure's order.", "The formation energy is relative to double hcp La, fcc Au and trigonal Se.", "Our list of phases has no other structure of this formula, so none was compared."], "values": {"formation_energy_eV_per_atom": -2.032, "energy_above_hull_meV_per_atom": 8, "cohesive_energy_eV_per_atom": 5.59, "band_gap_eV": 0.0, "states_at_fermi_level_per_eV_per_atom": 0.53, "unenhanced_sommerfeld_coefficient_mJ_per_K2_per_mol_of_atoms": 1.24, "density_g_per_cm3": 6.92, "volume_Å3_per_atom": 28.49, "magnetic_order": "none", "formation_energy_with_spin_orbit_eV_per_atom": -2.042, "band_gap_with_spin_orbit_eV": 0.0, "states_at_fermi_level_with_spin_orbit_per_eV_per_atom": 0.5, "dimensions_of_bonding": 3, "is_polar": false, "nearest_neighbours_Å": {"La–Se": 3.04, "La–Au": 3.05}, "neighbours": {"La1": "5 Se (3 at 3.05 and 2 at 3.07 Å) and 1 Au at 3.06 Å", "La2": "5 Se (1 at 3.04, 2 at 3.05 and 2 at 3.06 Å) and 1 Au at 3.05 Å", "Au": "6 La (4 at 3.05 and 2 at 3.06 Å) [octahedron]", "Se1": "6 La (2 at 3.05 and 4 at 3.06 Å)", "Se2": "6 La at 3.05 Å", "Se3": "6 La (2 at 3.04, 2 at 3.06 and 2 at 3.07 Å)"}, "lowest_mixture_of_other_formulas": [{"formula": "LaSe", "space_group": "Fm-3m", "share_of_atoms": 0.833, "formation_energy_eV_per_atom": -2.274, "structure_is_from": "the Materials Project"}, {"formula": "LaAu", "space_group": "Cmcm", "share_of_atoms": 0.167, "formation_energy_eV_per_atom": -0.87, "structure_is_from": "the Materials Project"}], "energy_above_that_mixture_meV_per_atom": 8}, "structure": {"cell": {"a": 7.486, "b": 12.955, "c": 7.478, "beta": 109.49}, "sites": [["La", "4i", 0.2501, 0, 0.7496], ["La", "8j", 0.2504, 0.3331, 0.7507], ["Au", "2a", 0, 0, 0], ["Se", "2d", 0, 0.5, 0.5], ["Se", "4g", 0, 0.334, 0], ["Se", "4h", 0, 0.1682, 0.5]], "relaxed_in": "r²SCAN+rVV10", "before_relaxation": {"source": "a calculated one from the Alexandria database", "space_group": "C2/m", "cell": {"a": 7.512, "b": 13, "c": 7.499, "beta": 109.5}, "sites": [["La", "4i", 0.2525, 0, 0.7479], ["La", "8j", 0.2481, 0.3314, 0.7485], ["Au", "2a", 0, 0, 0], ["Se", "2d", 0, 0.5, 0.5], ["Se", "4g", 0, 0.3339, 0], ["Se", "4h", 0, 0.1669, 0.5]]}}, "notes_on_the_results": {"notes": ["Through its 5 Se, each La shares edges with 8 La, and corners with 9 La (La–Se–La 90 to 180°). That count leaves out Au.", "The relaxed crystal is itself among the listed phases, one from Alexandria.", "No lower state came from starting with parallel spins."]}, "run_times": {"relaxation_and_ground_state": ["The learned potential PET-MAD, first guess at the structure, which DFT may not use (12 atoms): 14 s on 4 vCPUs (AMD EPYC).", "r²SCAN+rVV10 single point, 2 runs (12 atoms, spin-polarised): 19 s (3×3×3 k-mesh) and 29 s (96 k-points, light settings) on 4 vCPUs.", "r²SCAN+rVV10 single point, 3 runs (12 atoms): from 8 s (96 k-points, light settings) to 20 s (288 k-points) on 16 vCPUs (AMD EPYC), summing to 41 s.", "r²SCAN+rVV10 relaxation (12 atoms, 5×5×5 k-mesh, 5 steps): 19 s on 16 vCPUs (AMD EPYC).", "r²SCAN+rVV10 single point with band energies (12 atoms, 135 k-points, bands at 211 k-points): 4 s on one H100 GPU.", "r²SCAN+rVV10 single point with density of states (12 atoms, 4×4×4 k-mesh, 8×8×8 k-mesh for the density of states): 90 s on 4 vCPUs (Intel Xeon).", "r²SCAN+rVV10+SOC single point with density of states (12 atoms, 4×4×4 k-mesh, 8×8×8 k-mesh for the density of states): 99 s on 16 vCPUs (AMD EPYC).", "Together these used 53 vCPU-minutes and 4 s of an H100."]}}